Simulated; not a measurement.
{"formula": "Sc2GeSe4", "space_group": "Fd-3m", "property": "point defect", "of": {"defect": "Ga on Ge's site"}, "method": {"name": "r²SCAN+rVV10 supercell at one k-point, searched from several starting structures in PBEsol, corrected for its size, and set against HSE06's band edges", "program": "VASP 6.6.1, with our DFT code for the band edges and the permittivity, and pydefect 0.10.1 for the correction"}, "notes": ["Charges from +1 to −1 were calculated, in a supercell of 56 atoms whose images lie 11.3 Å apart. There, at one mean-value k-point, away from Γ, VASP relaxed eight defect structures with PBEsol, and then, with r²SCAN+rVV10, the best at each charge that the defect held. A relaxation stops, often at its first step in the second functional, once it is predicted to gain under 4 meV more in the first or 8 meV in the second, and that gain is counted. One that runs out of steps may have up to 50 meV left. The size correction (after Kumagai and Oba) uses a static permittivity of 21.", "Only the nearest neighbours are listed, so longer bonds may be left out."], "caution": "Some of these results are doubtful; see the notes after them.", "structure": {"origin_choice": 2, "cell": {"a": 11.253}, "sites": [["Sc", "16c", 0, 0, 0], ["Ge", "8b", 0.375, 0.375, 0.375], ["Se", "32e", 0.2402, 0.2402, 0.2402]], "relaxed_in": "r²SCAN+rVV10", "starting_structure": "a calculated one from the Open Quantum Materials Database"}, "values": {"host_band_gap_eV": 1.25, "stable_charges": null, "transition_levels": [{"charges": "+1/0", "above_valence_band_eV": null, "below_conduction_band_eV": null}], "formation_energy_with_fermi_level_at_valence_band_top_eV": {"+1": -0.38, "0": null}, "formation_energy_with_fermi_level_in_mid_gap_eV": 0.25, "growth_for_these_energies": {"favours_the_defect": "most", "chemical_potentials_from_elements_at_0_K_eV": {"Ga": -1.01, "Ge": 0.0}, "in_equilibrium_with": ["the phases into which the crystal would decompose, in its place", "elemental Ge", "solid GeSe from Alexandria", "solid Ga₂Se₃ from the Materials Project"]}, "unpaired_electrons": {"+1": 0, "0": 1}}, "ground_state": {"method": "r²SCAN+rVV10", "program": "our DFT code", "energy_above_hull_meV_per_atom": 88, "magnetic_order": "none"}, "notes_on_the_results": {"notes": ["Aligned by the mean electrostatic potential, HSE06's valence-band top lies 0.05 eV below r²SCAN+rVV10's, and its conduction-band bottom 0.38 eV above r²SCAN+rVV10's, whose gap is 0.82 eV with the supercell's settings. Unless it is said below, a deep level stays put while those edges move, so its depth changes by that edge's shift.", "It isn't clear whether one of its orbitals shifts with a band edge from r²SCAN to HSE06, which leaves its donor level (between 0.23 and 0.61 eV below the conduction-band bottom) and its acceptor level (between 0.66 and 1.05 eV above the valence-band top) unsettled.", "At a charge of −1, it has 4 Se at 2.62 Å, where Ge had 4 Se at 2.63 Å. At a charge of +1, it has 4 Se at 2.47 Å, where Ge had 4 Se at 2.63 Å.", "These energies put the crystal 88 meV per atom above its competing phases of other formulas, so it is taken as level with them, which narrows the chemical potentials' range or fixes them.", "At a charge of 0 the defect can capture an electron from the conduction-band bottom, which frees 0.95 eV. Its luminescence isn't settled, since its level (0/−1) turns on whether one of its orbitals moves with a band edge, which is in doubt, so these numbers are only for information. The atoms then move, by 2.1 amu^½ Å in mass-weighted distance, and give 0.11 eV to phonons, so the emission peaks at 0.84 eV. Of that relaxation, 0.03 eV is the correction for the cell's size, mostly for the ions' polarisation beyond it. The motion and its forces are only those within the cell. They relax too little within the cell for the phonons' energy to be told from noise, but by a classical estimate the band is 0.18 eV wide at half its height at 300 K. As it came, that energy is 20 meV, for a Huang–Rhys factor of 5.5, which is only for information. The two states' parabolas cross 1.6 eV up, which is the classical barrier to capture without light. Any error in HSE06's gap passes into these energies. This capture is at the level (0/−1), 0.30 eV above the valence-band top and 0.95 eV below the conduction-band bottom. That isn't among the levels above, since the state at a charge of 0 misses being stable by 0.36 eV where it comes nearest. In that state, with one unpaired electron, it has 4 Se at 2.53 Å, where Ge had 4 Se at 2.63 Å.", "The charge 0 misses being stable by 0.36 eV. But its electron is taken to move with the conduction-band bottom from r²SCAN to HSE06, which adds 0.38 eV, while those at −1 aren't, in much the same structure. So it may be stable, and its energy and levels aren't settled. Whether a charge more negative than 0 is stable isn't known, since that turns on an energy that this method can't give.", "These numbers aren't settled, and are only for information. The charges that came out stable are +1 and −1. With the Fermi level at the valence-band top, the formation energy came out at 0.64 eV at a charge of 0 and 0.94 eV at −1. Counted from the valence-band top, the runs put the level (+1/−1) at 0.66 eV.", "With the Fermi level less than 0.38 eV above the valence-band top its energy is below zero, so it would form until it had pushed the Fermi level back. No growth is in equilibrium with so unstable a crystal. Its own atoms' chemical potentials are on average 0.09 eV higher than those that are used, and one element's may be many times that, which would shift the formation energies, but not the levels.", "The remaining notes are on the crystal's structure and ground state.", "Another structure of this formula, one built by analogy in space group Pnma, lies 16 meV per atom below the crystal.", "At its size, the gap in r²SCAN+rVV10 is typically 20 to 40% too narrow, by our tests, and can be under half the real one."], "on_the_method": {"known_error": "Twenty donors' levels were 0.15 eV from measured ones on average, but the seven deeper than 0.1 eV were 0.4 off and the worst 1.4; formation energies were 0.5 eV off for Schottky and Frenkel pairs, nearly all in halides, and a like calculation of neutral oxygen vacancies was 0.8 eV off."}}, "run_times": {"this_property": ["Our DFT code, r²SCAN single point, 2 runs (14 atoms): 8 s (3×3×3 k-mesh) and 10 s (5×5×5 k-mesh) on 4 vCPUs (AMD EPYC).", "Our DFT code, r²SCAN single point with band energies, 3 runs (14 atoms, 4×4×4 k-mesh): from 12 s (bands at 15 k-points) to 16 s (bands at 33 k-points) on 4 vCPUs (AMD EPYC), summing to 42 s.", "Our DFT code, HSE06 single point with band energies (14 atoms, 4×4×4 k-mesh, bands at 2 k-points): 1.9 min on 16 vCPUs (AMD EPYC).", "Our DFT code, r²SCAN single point with band energies (14 atoms, 4×4×4 k-mesh, bands at 4 k-points): 9 s on 4 vCPUs (AMD EPYC).", "Our DFT code, r²SCAN DFPT Γ-point phonons, permittivity and Born charges with their ground state (14 atoms, 4×4×4 k-mesh, 6×6×6 k-mesh for the density and further k-points of its own for the field's response): 73 s on 16 vCPUs (AMD EPYC).", "pydefect, finite-size charge corrections, 10 runs: 2 to 3 s each on 4 vCPUs, summing to 22 s.", "Its runs, timed or not, include those on the perfect crystal, and any on an element, but not those behind its hull of competing phases."]}}